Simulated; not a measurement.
{"formula": "Sc2ZrAuN", "space_group": "P4/mmm", "property": "Bader charges", "method": {"name": "r²SCAN, with Bader's analysis of the density", "program": "our DFT code", "known_error": "In our tests on over 100 crystals, our DFT code's and VASP's mean charges of an element differed by 0.01 e in the median, and by about 0.3 e at most, in perchlorates, where our DFT code's match a calculation with all the electrons."}, "notes": ["A Bader charge is not an oxidation state: in a salt it's usually smaller, and in an alloy it also counts how the atoms share the space.", "Our own script averages the atoms' charges, and gives any maximum of the density on a bond between two like atoms of a non-metal or metalloid to those atoms.", "Electrons between the atoms, as in an electride, count as an atom's unless the density has a maximum there.", "The values leave out spin–orbit coupling."], "values": {"mean_charges_e": {"Sc": 1.59, "Zr": 1.61, "Au": -2.76, "N": -2.03}, "mean_basin_volumes_Å3": {"Sc": 10.9, "Zr": 14.8, "Au": 35.3, "N": 13.1}}, "structure": {"cell": {"a": 4.366, "c": 4.458}, "sites": [["Sc", "2e", 0, 0.5, 0.5], ["Zr", "1a", 0, 0, 0], ["Au", "1c", 0.5, 0.5, 0], ["N", "1b", 0, 0, 0.5]], "relaxed_in": "r²SCAN", "starting_structure": "a calculated one from the Alexandria database"}, "ground_state": {"method": "r²SCAN", "program": "our DFT code", "energy_above_hull_meV_per_atom": 33, "magnetic_order": "none"}, "run_times": {"this_property": ["Our DFT code, r²SCAN single point with Bader charges (5 atoms, 1,008 k-points): 13 s on 4 vCPUs (AMD EPYC)."]}}